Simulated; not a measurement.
{"formula": "CuRe2(NH3)4O8", "space_group": "P-1", "property": "magnetic ground state among collinear orders", "method": {"name": "r²SCAN+U+rVV10 (U = 3 eV on Cu)", "program": "dft", "known_error": "It can choose the wrong order, or give one to a crystal that really has none, and on three antiferromagnets of divalent Cu in our tests, r²SCAN with a U made the strongest coupling 1.3 to 1.9 times the measured one. Its competing phases and elements may have used any of our builds. Put on one zero, their energies agreed within 0.13 meV per atom in nine of ten, but about one magnetic run in fifty ended in another state."}, "notes": ["The moments are spins alone, and a site's is that within a sphere whose radius is about 0.4 of its atom's shortest bond.", "A label such as N1 counts that element's sites, in the structure's order.", "The values with spin–orbit coupling rest on a further run, with no atom moved and the spins started along c. All the others leave it out.", "In our tests on ten oxides and oxychlorides of divalent Cu, the gap in r²SCAN with a U missed measured ones by 0.4 eV on average, and was from 1.0 too narrow to 0.4 too wide."], "caution": "Some of these results are doubtful; see the notes after them.", "values": {"magnetic_order": "ferromagnetic", "kind_of_order_is_decided_in_this_method": false, "net_moment_μB_per_formula_unit": 1.0, "magnetisation_T": 0.042, "site_moments_μB": {"Cu": 0.67, "N1": 0.03}, "with_spin_orbit": {"sizes_of_spin_moments_μB": {"Cu": 0.67}, "net_spin_moment_μB_per_formula_unit": 1.0}, "without_it_on_the_same_k_points": {"sizes_of_spin_moments_μB": {"Cu": 0.67}, "net_spin_moment_μB_per_formula_unit": 1.0}, "list_of_orders": [{"order": "spins opposed in none of the Cu–Cu pairs at 6.46 Å, all at 6.69 Å and none at 7.32 Å", "energy_meV_per_magnetic_atom": -0.6}, {"order": "spins opposed in none of the Cu–Cu pairs at 6.46 Å, none at 6.69 Å and all at 7.32 Å", "energy_meV_per_magnetic_atom": -0.6}, {"order": "spins opposed in all of the Cu–Cu pairs at 6.46 Å, all at 6.69 Å and none at 7.32 Å", "energy_meV_per_magnetic_atom": -0.6}, {"order": "spins opposed in all of the Cu–Cu pairs at 6.46 Å, none at 6.69 Å and all at 7.32 Å", "energy_meV_per_magnetic_atom": -0.6}, {"order": "parallel spins", "energy_meV_per_magnetic_atom": 0}]}, "structure": {"cell": {"a": 6.455, "b": 6.686, "c": 7.318, "alpha": 67.25, "beta": 80.09, "gamma": 70.66}, "sites": [["Cu", "1a", 0, 0, 0], ["Re", "2i", 0.4089, 0.648, 0.7176], ["O", "2i", 0.2262, 0.8438, 0.5417], ["O", "2i", 0.3081, 0.6903, 0.9395], ["O", "2i", 0.3342, 0.3108, 0.3481], ["O", "2i", 0.4185, 0.3779, 0.7351], ["N", "2i", 0.0293, 0.228, 0.7248], ["N", "2i", 0.226, 0.0748, 0.103], ["H", "2i", 0.0016, 0.1796, 0.6175], ["H", "2i", 0.0874, 0.6217, 0.2853], ["H", "2i", 0.171, 0.1339, 0.2168], ["H", "2i", 0.177, 0.2612, 0.6885], ["H", "2i", 0.2962, 0.1877, 0.9956], ["H", "2i", 0.3473, 0.9272, 0.1598]], "relaxed_in": "r²SCAN+U+rVV10 (U = 3 eV on Cu)", "starting_structure": "a calculated one from the Open Quantum Materials Database"}, "ground_state": {"method": "r²SCAN+U+rVV10", "program": "dft", "energy_above_hull_meV_per_atom": 8}, "notes_on_the_results": {"notes": ["By their coarse meshes of k-points, the list's energies can be several meV off.", "The lowest orders that were compared lie within 1 meV per magnetic atom of each other, so in this method the crystal would order only below about 10 K, if at all, unless other pairs of spins couple more strongly.", "The lowest calculated mixture of competing phases rests on the fitted energy of Cu, with which that metal's compounds are usually off by 0.1 eV for each of its atoms, and seldom by over 0.3. Alloys and other metal-rich compounds of Cu are left out in r²SCAN+U+rVV10, and one of them might lower the mixture.", "The magnetic order is undecided, since the lowest states are too close to rank with confidence. One of them has opposed spins and no net moment, and the values are for another.", "No state is clearly lower than this one, of those found from nine collinear starts. The list's distances and energies, per Cu, are from rougher runs with fewer k-points, on the structure relaxed from parallel spins. With the two compared states relaxed and with the full k-points, the lowest of them lies 0.6 meV per Cu below this state, which is too little to count. The gap depends on the order: in r²SCAN+U+rVV10 and on the same k-points, another state, with opposed spins and no net moment, has a gap that is 0.13 eV wider. The list leaves out further states, from 0.0 up.", "The electrons with a U may settle in several states, and this is the lowest that a search found in this cell."]}}